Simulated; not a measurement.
{"formula": "Li2TlSbCl6", "space_group": "R-3", "property": "relaxed structure and formation energy", "method": {"name": "r²SCAN+rVV10", "program": "our DFT code"}, "notes": ["A learned potential took the relaxation's first steps, and DFT finished it. No distortion of lower symmetry was looked for, except any that an order of spins or orbitals brings, so the crystal may be unstable against one.", "The values with spin–orbit coupling rest on a further run, with no atom moved. All the others leave it out. In our tests on six compounds, our DFT code and VASP differed by 0.01 eV per atom on average in the coupling's effect on the formation energy.", "The hull is built from a list of measured and predicted phases of these elements, in the same method. Most of those were relaxed by a learned potential and then loosely by DFT, which in a few left the potential's cell as it was.", "Without spin–orbit coupling, which lowers free atoms of Tl, Pb, Bi and Po, the cohesive energy is too high.", "The formation energy is relative to bcc Li, hcp Tl, rhombohedral Sb and Cl₂ molecules.", "Our list of phases has no other structure of this formula, so none was compared.", "Without spin–orbit coupling, the gap in r²SCAN+rVV10 of a halide of Tl or Pb is typically about 10% too narrow.", "With spin–orbit coupling a gap in r²SCAN+rVV10 is usually too narrow, so it needn't be nearer the real one than the gap without."], "values": {"formation_energy_eV_per_atom": -1.492, "energy_above_hull_meV_per_atom": 50, "cohesive_energy_eV_per_atom": 3.12, "band_gap_eV": 3.08, "gap_is_direct": true, "least_direct_gap_eV": 3.08, "density_g_per_cm3": 3.31, "volume_Å3_per_atom": 27.73, "magnetic_order": "none", "formation_energy_with_spin_orbit_eV_per_atom": -1.469, "band_gap_with_spin_orbit_eV": 2.75, "least_direct_gap_with_spin_orbit_eV": 2.75, "dimensions_of_bonding": 3, "is_polar": false, "nearest_neighbours_Å": {"Li–Cl": 2.53, "Sb–Cl": 2.66, "Tl–Cl": 3.18}, "neighbours": {"Li": "6 Cl (3 at 2.53 and 3 at 2.64 Å) [LiCl₆ octahedron, angles 87 to 94°]", "Tl": "6 Cl at 3.18 Å", "Sb": "6 Cl at 2.66 Å [SbCl₆ octahedron, angles 87 to 93°]", "Cl": "2 Li at 2.53 and 2.64 Å, 1 Sb at 2.66 Å and 1 Tl at 3.18 Å"}, "shortest_distances_of_other_pairs_Å": {"Li–Sb": 3.76, "Li–Li": 3.76, "Li–Tl": 3.87}, "lowest_mixture_of_other_formulas": [{"formula": "LiCl", "space_group": "Fm-3m", "share_of_atoms": 0.4, "formation_energy_eV_per_atom": -2.126, "structure_is_from": "the Materials Project"}, {"formula": "Tl2SbCl5", "space_group": "P2_1/c", "share_of_atoms": 0.4, "formation_energy_eV_per_atom": -1.181, "structure_is_by_analogy": true}, {"formula": "SbCl3", "space_group": "Pnma", "share_of_atoms": 0.2, "formation_energy_eV_per_atom": -1.099, "structure_is_from": "the Materials Project"}], "energy_above_that_mixture_meV_per_atom": 50}, "structure": {"cell": {"a": 6.507, "c": 22.687}, "sites": [["Li", "6c", 0, 0, 0.1705], ["Tl", "3a", 0, 0, 0], ["Sb", "3b", 0, 0, 0.5], ["Cl", "18f", -0.0021, 0.3413, 0.5637]], "relaxed_in": "r²SCAN+rVV10", "before_relaxation": {"source": "a calculated one from the Alexandria database", "space_group": "R-3", "cell": {"a": 6.642, "c": 23.091}, "sites": [["Li", "6c", 0, 0, 0.1721], ["Tl", "3a", 0, 0, 0], ["Sb", "3b", 0, 0, 0.5], ["Cl", "18f", 0.0006, 0.3398, 0.5625]]}}, "notes_on_the_results": {"notes": ["Through its 6 Cl, Li shares a face with 1 Tl, edges with 3 Li and 3 Sb, and corners with 3 Tl. Through its 6 Cl, Tl shares faces with 2 Li, and corners with 6 Li and 6 Sb. Through its 6 Cl, Sb shares edges with 6 Li, and corners with 6 Tl.", "No moments survive from a start with parallel spins.", "The band gap is direct, at Γ."], "on_the_method": {"known_error": "On compounds with a large volume per atom in our tests, it missed measured formation enthalpies by 0.06 eV per atom and volumes by 1.7% on average. Its competing phases and elements may have used any of our builds. Put on one zero, their energies agreed within 0.13 meV per atom in nine of ten, but about one magnetic run in fifty ended in another state."}}, "run_times": {"relaxation_and_ground_state": ["The learned potential PET-MAD, first guess at the structure, which DFT may not use (10 atoms): 12 s on 4 vCPUs (AMD EPYC).", "Our DFT code, r²SCAN+rVV10 single point, 2 runs (10 atoms): 5 s (25 k-points) and 7 s (36 k-points, spin-polarised) on 4 vCPUs.", "Our DFT code, r²SCAN+rVV10 relaxation (10 atoms, 36 k-points, 6 steps): 10 s on 4 vCPUs (AMD EPYC).", "Our DFT code, r²SCAN+rVV10 relaxation (10 atoms, 196 k-points, 2 steps): 11 s on 16 vCPUs (Intel Xeon).", "Our DFT code, r²SCAN+rVV10 single point with band energies (10 atoms, 36 k-points, bands at 50 k-points): 4 s on 16 vCPUs (Intel Xeon).", "Our DFT code, r²SCAN+rVV10 single point with band energies (10 atoms, 36 k-points, bands at 25 k-points): 10 s on 4 vCPUs (Intel Xeon).", "Our DFT code, r²SCAN+rVV10+SOC single point with band energies, 2 runs (10 atoms, 25 k-points): 10 s (bands at 9 k-points) and 10 s (with a search for the band edges over many further k-points) on 16 vCPUs (Intel Xeon).", "Together these used 12 vCPU-minutes."]}}